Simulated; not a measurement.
{"formula": "CrRh8Pt2", "space_group": "C2/m", "property": "magnetocrystalline anisotropy and orbital moments", "method": {"name": "r²SCAN with spin–orbit coupling, in the projected form, by second variation, summed by tetrahedra", "program": "dft", "known_error": "On 20 ferromagnetic metals in our tests, given their measured structures and orders, it had the measured easy direction for 16 and the anisotropy constant within a factor of two for 10, but another order can reverse its sign. r²SCAN has no unique form for spins that can tilt. On 60 random magnets with small cells, in the DFT code but with smearing, older PAW data and coarser k-meshes, the spin–orbit part in its multicollinear form, which we trust less, differed from the projected form's by a median of 21%, and had the other sign for 6. In the projected form, second variation came within 10% of self-consistent runs for 56 of the 58 of those that had both."}, "notes": ["With so heavy an element, second variation can be a third off a self-consistent result.", "The anisotropy is for 0 K, and includes the dipolar energy. We haven't tested the orbital moments against measurements.", "An element's sites are numbered as they come in the structure.", "The remaining notes are on the crystal's structure and ground state.", "r²SCAN puts the magnetic metals Cr, Fe and Co too low in energy beside many of their compounds, so one that has been made can seem unstable, most of all where that element is among its competing phases.", "r²SCAN can give a metal moments that are too large, or that the real one lacks, and can choose the wrong order."], "structure": {"cell": {"a": 13.783, "b": 3.814, "c": 6.043, "beta": 105.2}, "sites": [["Cr", "2a", 0, 0, 0], ["Rh", "4i", 0.088, 0, 0.4475], ["Rh", "4i", 0.1792, 0, 0.9108], ["Rh", "4i", 0.3679, 0, 0.8255], ["Rh", "4i", 0.4569, 0, 0.2683], ["Pt", "4i", 0.275, 0, 0.3626]], "relaxed_in": "r²SCAN", "starting_structure": "a calculated one from the Alexandria database"}, "values": {"anisotropy_constant_MJ_per_m3": 0.51, "anisotropy_energy_meV_per_magnetic_atom": 0.49, "easy_axis": "[0.49 0 1]", "hard_axis": "[−0.36 0 1]", "direction_is_clear_of_the_k_point_error": true, "orbital_moments_μB": {"spins along [0.49 0 1]": {"Cr": 0.021, "Rh1": 0.021, "Rh2": 0.023, "Rh3": 0.016, "Rh4": 0.03, "Pt": 0.028}, "spins along b": {"Cr": 0.007, "Rh1": 0.02, "Rh2": 0.023, "Rh3": 0.018, "Rh4": 0.024, "Pt": 0.023}}}, "ground_state": {"method": "r²SCAN", "program": "dft", "energy_above_hull_meV_per_atom": 33, "magnetic_order": "ferrimagnetic"}, "notes_on_the_results": {"notes": ["Spin–orbit coupling is added to the collinear state by second variation. In r²SCAN the spin moments within atomic spheres are Cr 2.52, Rh1 −0.28, Rh2 −0.30, Rh3 −0.24, Rh4 −0.27, Pt −0.13 μB. The magnetic atoms are taken to be those of Cr.", "The easiest direction is [0.49 0 1]. Spins along b cost 0.49 meV per magnetic atom more, and along [−0.36 0 1], the hardest, 1.09. The barrier between the first two is K = 0.51 MJ/m³, to within about 0.05 from the k-points and how they are summed.", "In meV per magnetic atom, the energy along b less that along [0.49 0 1] is made of +0.56 from spin–orbit coupling in second variation with smearing, −0.05 from removing the smearing and −0.02 from the dipolar fields between the atoms (without a sample's shape). Half the change in each element's spin–orbit energy is Cr −0.07, Rh −0.04, Pt +0.60. That splits what two elements cause together equally between them, and would add up to the first part if second order were exact.", "Orbital moments are means over a site's atoms, projected on orthogonalised (Löwdin) atomic orbitals, in second variation, and positive where parallel to the atom's spin.", "The dipolar part is summed over the spin density of the run without spin–orbit coupling. It leaves out each atom's field on itself, taking an atom to be all the points that lie nearest to it.", "In its projected form, r²SCAN sees the spin density only along the direction that is being tested, so a tilt of the spins away from that direction has no exchange field.", "The finest k-mesh has 7,290 points. The directions' energies are summed on it by tetrahedra, which have no smearing but converge more slowly with the k-mesh. The density, the spin and orbital moments and the elements' shares have a Gaussian smearing of 0.1 eV. The PAW data and the cutoff, of 627 eV, are the defaults of the DFT code."]}, "run_times": {"this_property": ["r²SCAN single point (11 atoms, 270 k-points, spin-polarised): 41 s on 8 vCPUs (Intel Xeon).", "NumPy and SciPy, dipolar sum over the spin density: 5 s on 8 vCPUs (Intel Xeon).", "r²SCAN single point with force-theorem magnetic anisotropy, continued from the converged state, 2 runs (11 atoms, 270 k-points, spin-polarised): 7.3 min (2,160-point k-mesh for the non-self-consistent bands) and 17 min (7,290-point k-mesh for the non-self-consistent bands) on 8 vCPUs (Intel Xeon).", "Together these used 3.3 vCPU-hours."]}}